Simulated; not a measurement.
{"formula": "CrBr2F2", "space_group": "Cmmm", "property": "magnetocrystalline anisotropy and orbital moments", "method": {"name": "r²SCAN with spin–orbit coupling, in the projected form, by second variation", "program": "dft", "known_error": "On insulators with first-row d³ or high-spin d⁵ ions in our tests, it missed the measured anisotropy by up to 0.35 meV per magnetic atom. On eight of those in the DFT code, second variation missed by up to 0.13 meV, which was half of that crystal's measured value, and gave the wrong sign for one with a tiny anisotropy. r²SCAN has no unique form for spins that can tilt. On 60 random magnets with small cells, in the DFT code but with older PAW data and coarser k-meshes, the spin–orbit part in its multicollinear form, which we trust less, differed from the projected form's by a median of 21%, and had the other sign for 6. In the projected form, second variation came within 10% of self-consistent runs for 56 of the 58 of those that had both."}, "notes": ["In the calculated order, spins are opposed in half of the Cr–Cr pairs at 2.93 Å. The real crystal's pattern can be another.", "None of the insulators with first-row d³ or high-spin d⁵ ions that we set against measurement had a measured anisotropy over 0.3 meV per magnetic atom. Where the calculated one was larger, PBE and r²SCAN have differed by as much as a factor of two or three.", "The anisotropy is for 0 K, and includes the dipolar energy. We haven't tested the orbital moments against measurements.", "The remaining notes are on the crystal's structure and ground state.", "A non-collinear magnetic order, of which none was calculated, may be lower.", "In our tests on five chlorides and bromides, the gap in r²SCAN with a U was up to 1.5 eV too narrow. We have tested no fluoride, whose gap may be several eV too narrow.", "r²SCAN+U+rVV10 can choose the wrong magnetic order, or give one to a crystal that really has none."], "caution": "The crystal's structure or ground state is in some doubt; see the notes after the results.", "values": {"anisotropy_constant_MJ_per_m3": 0.55, "anisotropy_energy_meV_per_magnetic_atom": 0.34, "easy_axis": "[0.01 1 0]", "hard_axis": "[1 −0.01 0]", "direction_is_clear_of_the_known_error": false, "orbital_moments_μB": {"spins along [0.01 1 0]": {"Cr": -0.03, "Br": 0.02}, "spins along c": {"Cr": 0.004, "Br": 0.006}}}, "structure": {"cell": {"a": 7.736, "b": 8.633, "c": 2.926}, "sites": [["Cr", "2a", 0, 0, 0], ["Br", "4i", 0, 0.2892, 0], ["F", "4h", 0.1609, 0, 0.5]], "relaxed_in": "r²SCAN+U+rVV10 (U = 1 eV on Cr)", "starting_structure": "a calculated one, made by putting other elements into a structure from the Materials Project or the Crystallography Open Database and relaxing it with the learned potential PET-OMat"}, "ground_state": {"method": "r²SCAN+U+rVV10", "program": "dft", "energy_above_hull_meV_per_atom": 119, "magnetic_order": "antiferromagnetic"}, "notes_on_the_results": {"notes": ["Spin–orbit coupling is added to the collinear state by second variation. In r²SCAN the spin moments within atomic spheres are Cr ±2.39; Br ±0.13; F ±0.04 and 0.00 μB. This calculation leaves out the U, so its moments and gap differ from the ground state's. Without spin–orbit coupling, and on a rough k-mesh, the gap is about 0.3 eV.", "The easiest direction comes out as [0.01 1 0]. Spins along c cost 0.338 meV per magnetic atom more, and along [1 −0.01 0], the hardest, 0.564. The barrier between the first two is K = 0.55 MJ/m³, to within about 0.01 from the k-points and their smearing. In our tests on insulators semilocal functionals have missed by as much as this K, so which direction is easiest is in some doubt. The order has less symmetry than the crystal, and this is for the domain whose spins are reversed by the shortest step along [1 −1 0] and kept by that along [110].", "In meV per magnetic atom, the energy along c less that along [0.01 1 0] is made of +0.352 from spin–orbit coupling in second variation and −0.014 from the dipolar fields between the atoms (without a sample's shape). Half the change in each element's spin–orbit energy is Cr +0.196, Br +0.141, F +0.003. That splits what two elements cause together equally between them, and would add up to the first part if second order were exact.", "Orbital moments are means over a site's atoms, projected on orthogonalised (Löwdin) atomic orbitals, in second variation, and positive where parallel to the atom's spin.", "The dipolar part is summed over the spin density of the run without spin–orbit coupling. It leaves out each atom's field on itself, taking an atom to be all the points that lie nearest to it. With touching spheres as the atoms, it would be +0.002 meV per magnetic atom, in place of −0.014.", "In its projected form, r²SCAN sees the spin density only along the direction that is being tested, so a tilt of the spins away from that direction has no exchange field.", "The finest k-mesh has 384 points, with a smearing of 0.05 eV. The directions are compared by their free energies at that smearing. The PAW data and the cutoff, of 627 eV, are the defaults of the DFT code.", "The remaining notes are on the crystal's structure and ground state.", "In its magnetic order, a distortion shifts atoms by up to 0.01 Å, which is averaged out in the structure that is given."]}, "run_times": {"this_property": ["r²SCAN single point (20 atoms, 48 k-points, spin-polarised): 46 s on 4 vCPUs (Intel Xeon).", "NumPy and SciPy, dipolar sum over the spin density: 24 s on 4 vCPUs (Intel Xeon).", "r²SCAN single point with force-theorem magnetic anisotropy, continued from the converged state (20 atoms, 48 k-points, 384-point k-mesh for the non-self-consistent bands, spin-polarised): 8.3 min on 4 vCPUs (Intel Xeon).", "Together these used 38 vCPU-minutes."]}}